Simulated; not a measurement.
{"title": "Electromigration: the electrons' wind on Ir as it jumps into a vacancy of Ir", "method": "Plane-wave PAW DFT, at 570 eV with a Fermi–Dirac smearing of 0.1 eV and no spin–orbit coupling, in a cell of 64 sites at the cold lattice. r²SCAN relaxed this named jump's ends, from shaken starts, and its path, by a nudged elastic band of five images, and searched its start and top for lower electronic states. Other routes through the crystal weren't searched here. On a spline through that band, and with no further relaxation, 9 images (half of them by symmetry) gave self-consistent Hamiltonians on 5×5×5 k-points, which the program projected on s, p and d orbitals on 2×2×2. The highest energy is that of a parabola through the top three. The wind is from our own script, and not from that program. It sets each Hamiltonian into the infinite crystal, solves for the scattered waves at the Fermi level (broadened by 0.06 eV) to all orders, fills them as a current would with one relaxation time for all, and sums their work on the atom and its yielding neighbours. Between images it interpolates the Hamiltonians by a cubic, and takes more points of that wherever the force peaks. PBEsol, RPBE and LAK take the same path, scaled to each one's own volume of the crystal, and start from the same spin state. This is a jump in the bulk, whereas atoms in a thin line mostly move along its boundaries and faces. LAK's energies aren't given.", "our tests": "From cells of 64 sites to ones of 108 or 125, r²SCAN's K changed by 1 to 11% for the own atoms of Al, Cu and Mo, by 9 µΩ·cm (over half of a value near zero) for Rh's, and by 40% for Ni in NiAl. From about 100 sites to twice as many, it changed by 7% for that jump and by 4% for one of Al in CuAl2. Twice as many images changed it by 2% or less for Mn in Cu and Nb in Al3Nb, by 3 and 12 µΩ·cm (17% and nearly all, of values near zero) for Ir in IrAl and Rh in RhSi, and by 6 to 48% for Co in Cu, Rh, Ir, W and Co2Si, whose electronic state seems to switch on the way. A band of 11 images changed it by at most 5% in five crooked jumps, and twice the broadening raised Mo's by 11%. On unrelaxed jumps in PBEsol, a rough second route through the program's own linear response gave the force at the top within about 15% in Cu and Al and 35% in Mo. The single relaxation time is untested, and matters most where electrons and holes nearly cancel.", "lab check": "This method missed its lab check. Against 14 firmly measured effective charges times resistivities, nearly all in noble or simple metals, the main method had the wrong sign in 1 (sodium, whose cold cell distorted), and erred by a factor of 1.7 on average, with a wrong sign counted as tenfold. Against 14 less certain ones it had the wrong sign in 4, and the factor was 3.3. In transition metals its sign was wrong in 3 of 4. Most measurements include the direct force, and laboratories differ severalfold. We found none for Ru, Mo, Rh, Ir, W or a compound.", "host": {"formula": "Ir", "structure": "fcc", "space group": "Fm-3m (225)", "a, b and c in r²SCAN, Å": [3.846, 3.846, 3.846]}, "jump": {"sites": "from the Ir site to another", "length, Å": 2.72, "in units of a, b and c": [0.0, 0.5, 0.5]}, "result": {"about": "K is the current's work over the whole jump, divided by the jump's length, the charge e and the current density. It's negative where the atom is pushed along the electrons' flow, towards the anode, and K over the metal's resistivity is the wind's part of this jump's effective charge Z*. The field's direct force isn't in it. An element's measured Z* combines all the jumps that carry it through the crystal, and a solute's also has the flow of vacancies around it.", "the wind's coefficient K, in µΩ·cm, for a current along the jump": {"r²SCAN": 18, "PBEsol": 23, "RPBE": 23, "LAK": 20}, "K with the Fermi level 0.05 eV lower and higher, in r²SCAN": [18, 18], "direction": "The direction is uncertain, as a value lies within 20 µΩ·cm of zero or changes sign with the Fermi level. K's real sign may be the opposite, since this method often had the wrong sign against the few, uncertain measurements in transition metals.", "the size of its mean force at 10 MA/cm², in r²SCAN, eV/µm": 0.018, "the highest energy over the start, with no current, eV": {"r²SCAN": 2.67, "PBEsol": 2.79, "RPBE": 2.48}, "rates": {"about": "The common logarithm of (kT/h) exp(−E/kT), per second, for this jump once the vacancy is there, with the highest energy as E. The prefactor is assumed, so it may be a power of ten or two off. In our tests, larger cells changed such barriers by up to 7%, or by up to about 2.5 powers of ten at 105 °C.", "105 °C": {"r²SCAN": -22.7, "PBEsol": -24.3, "RPBE": -20.2}, "400 °C": {"r²SCAN": -6.8, "PBEsol": -7.7, "RPBE": -5.4}}}, "along the path, in r²SCAN": {"the atom's progress along the jump at each image, Å": [0.02, 0.33, 0.65, 1.0, 1.36, 1.72, 2.07, 2.39, 2.7], "energy at each image, eV": [0.0, 0.39, 1.32, 2.34, 2.67, 2.34, 1.32, 0.39, 0.0], "K in each stretch between images, µΩ·cm": [-107, -42, 73, 127, 127, 73, -42, -107], "its nearest atoms in r²SCAN, Å": {"at the start": ["6 Ir at 2.70", "4 Ir at 2.72", "1 Ir at 2.74"], "at the top": ["4 Ir at 2.51", "4 Ir at 2.91"]}, "the whole defect's resistivity, µΩ·cm per at.%": {"by our script, with Ziman's formula, along the jump": {"at the middle image": 7.43}}}, "series": ["The electrons' wind on the host atoms in conductors for wiring", "The electrons' wind on atoms that jump 2.72 Å into a vacancy of Ir"], "structures, in r²SCAN": {"crystal": {"primitive vectors, Å": [[0.0, 1.9228, 1.9228], [1.9228, 0.0, 1.9228], [1.9228, 1.9228, 0.0]], "atoms, Å": ["Ir 0 0 0"], "supercell, in primitive vectors": [[4, 0, 0], [0, 4, 0], [0, 0, 4]]}, "the jump's two sites, Å": [[0.0, 0.0, 0.0], [0.0, 1.9228, 1.9228]], "the atom and its nearest at the start, from its first site": ["Ir 0 0.013 0.013", "Ir 1.91 1.924 0.014", "Ir 1.91 0.014 1.924", "Ir -1.91 0.013 1.924", "Ir -1.91 1.924 0.014", "Ir 0 -1.899 1.924", "Ir 0 1.924 -1.898", "Ir -1.922 0.001 -1.916", "Ir 1.922 0.002 -1.916", "Ir -1.923 -1.916 0.001", "Ir 1.922 -1.916 0.002", "Ir 0 -1.922 -1.922", "Ir 0 0.013 3.834", "Ir 0 3.835 0.014", "Ir -3.84 0.002 0.001", "Ir 3.84 0.002 0.002", "Ir 0 -3.843 0", "Ir 0 0 -3.843"], "the atom and its nearest at the top, from its first site": ["Ir 0 0.961 0.961", "Ir 2.081 1.953 -0.03", "Ir -2.081 -0.03 1.952", "Ir 2.082 -0.029 1.953", "Ir -2.082 1.952 -0.03", "Ir 0 3.728 0.055", "Ir 0 -1.806 1.868", "Ir 0 1.868 -1.808", "Ir 0 0.055 3.731", "Ir -1.919 -0.011 -1.899", "Ir -1.919 1.934 3.821", "Ir 1.919 -0.011 -1.898", "Ir 1.918 -1.899 -0.01", "Ir -1.918 -1.899 -0.011", "Ir 1.918 3.822 1.934", "Ir 1.919 1.934 3.821", "Ir -1.918 3.822 1.933", "Ir 0 3.818 3.818", "Ir 0 -1.895 -1.895"]}, "run_times": ["r²SCAN relaxation of the perfect crystal (1 atoms): 4 s on 8 vCPUs (AMD EPYC).", "r²SCAN relaxations and nudged elastic band in the DFT code (63 atoms): 2,268 s on 16 vCPUs (AMD EPYC).", "r²SCAN single points along a jump, with their models in local orbitals, in the DFT code (63 atoms): 734 s on 16 vCPUs (AMD EPYC).", "PBEsol stresses of the perfect crystal, for its volume, in the DFT code (1 atoms): 7 s on 8 vCPUs (AMD EPYC).", "PBEsol single points along a jump, with their models in local orbitals, in the DFT code (63 atoms): 594 s on 16 vCPUs (AMD EPYC).", "RPBE stresses of the perfect crystal, for its volume, in the DFT code (1 atoms): 7 s on 8 vCPUs (AMD EPYC).", "RPBE single points along a jump, with their models in local orbitals, in the DFT code (63 atoms): 1,340 s on 16 vCPUs (Intel Xeon Platinum 8488C).", "LAK stresses of the perfect crystal, for its volume, in the DFT code (1 atoms): 8 s on 8 vCPUs (AMD EPYC).", "LAK single points along a jump, with their models in local orbitals, in the DFT code (63 atoms): 1,156 s on 16 vCPUs (Intel Xeon 6975P-C).", "r²SCAN residual resistivity in the DFT code (63 atoms): 144 s on 16 vCPUs (AMD EPYC)."]}